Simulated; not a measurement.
{"formula": "NaOs2O2Br6", "space_group": "Immm", "property": "relaxed structure and formation energy", "method": {"name": "r²SCAN+rVV10", "program": "dft", "known_error": "On layered crystals in our tests, it missed measured formation enthalpies by 0.08 eV per atom and volumes by 1.9% on average. Its competing phases and elements may have used any of our builds. Put on one zero, their energies agreed within 0.13 meV per atom in nine of ten, but about one magnetic run in fifty ended in another state."}, "notes": ["A learned potential took the relaxation's first steps, and DFT finished it. No distortion of lower symmetry was looked for, except any that an order of spins or orbitals brings, so the crystal may be unstable against one.", "The values with spin–orbit coupling rest on a further run, with no atom moved. All the others leave it out.", "The hull is built from a list of measured and predicted phases of these elements, in the same method. Most of those were relaxed by a learned potential and then loosely by DFT, which in a few left the potential's cell as it was.", "In our tests the cohesive energies of 22 transition metals missed by 0.4 eV per atom on average, and a compound carries its elements' errors in proportion.", "The states at the Fermi level are averaged over about 0.1 eV.", "A label such as Br1 counts that element's sites, in the structure's order.", "The formation energy is relative to bcc Na, hcp Os, O₂ molecules and solid Br₂."], "structure": {"cell": {"a": 3.67, "b": 11.001, "c": 12.446}, "sites": [["Na", "2a", 0, 0, 0], ["Os", "4h", 0, 0.1711, 0.5], ["O", "4g", 0, 0.3311, 0], ["Br", "4i", 0, 0, 0.361], ["Br", "8l", 0, 0.3346, 0.3615]], "relaxed_in": "r²SCAN+rVV10", "before_relaxation": {"source": "a calculated one, made by putting other elements into a structure from the Materials Project or the Crystallography Open Database and relaxing it with the learned potential PET-OMat", "space_group": "Immm", "cell": {"a": 3.724, "b": 11.128, "c": 14.059}, "sites": [["Na", "2a", 0, 0, 0], ["Os", "4h", 0, 0.1713, 0.5], ["O", "4g", 0, 0.331, 0], ["Br", "4i", 0, 0, 0.3767], ["Br", "8l", 0, 0.3313, 0.3746]]}}, "values": {"formation_energy_eV_per_atom": -0.769, "energy_above_hull_meV_per_atom": 0, "cohesive_energy_eV_per_atom": 3.76, "band_gap_eV": 0.0, "states_at_fermi_level_per_eV_per_atom": 0.54, "unenhanced_sommerfeld_coefficient_mJ_per_K2_per_mol_of_atoms": 1.27, "density_g_per_cm3": 6.05, "volume_Å3_per_atom": 22.84, "magnetic_order": "none", "formation_energy_with_spin_orbit_eV_per_atom": -0.779, "band_gap_with_spin_orbit_eV": 0.0, "states_at_fermi_level_with_spin_orbit_per_eV_per_atom": 0.52, "dimensions_of_bonding": 2, "is_polar": false, "nearest_neighbours_Å": {"Os–O": 1.84, "Os–Br": 2.49, "Na–Br": 3.11}, "neighbours": {"Na": "8 Br at 3.11 Å [NaBr₈ cube]", "Os": "2 O at 1.84 Å (178° apart) and 4 Br (2 at 2.49 and 2 at 2.56 Å) [OsO₂Br₄ octahedron, angles 85 to 94°]", "O": "2 Os at 1.84 Å (178° apart)", "Br1": "2 Os at 2.56 Å (95° apart)", "Br2": "1 Os at 2.49 Å and 2 Na at 3.11 Å"}, "shortest_distances_of_other_pairs_Å": {"Na–Na": 3.67, "Os–Os": 3.67}, "lowest_mixture_of_other_formulas": [{"formula": "OsOBr3", "space_group": "P4_2/mnm", "share_of_atoms": 0.455, "formation_energy_eV_per_atom": -0.49, "structure_is_by_analogy": true}, {"formula": "OsOBr2", "space_group": "Immm", "share_of_atoms": 0.364, "formation_energy_eV_per_atom": -0.595, "structure_is_by_analogy": true}, {"formula": "NaBr", "space_group": "Fm-3m", "share_of_atoms": 0.182, "formation_energy_eV_per_atom": -1.8, "structure_is_from": "the Materials Project"}], "energy_above_that_mixture_meV_per_atom": -3}, "notes_on_the_results": {"notes": ["Through its 8 Br, Na shares faces with 2 Na, and edges with 4 Os. Through its 2 O and 4 Br, Os shares edges with 2 Na and 1 Os, and corners with 2 Os (Os–O–Os 178°).", "The strongest bonds, judged by their lengths, form layers, and the shortest contact between those is Br–Br at 3.79 Å.", "No other structure of this formula was found to lie lower.", "Weak moments appear on a coarse mesh of k-points, but the finest leaves only a net 0.09 μB in its cell of 11 atoms, which counts as a trace."]}, "run_times": {"relaxation_and_ground_state": ["r²SCAN+rVV10 single point, 8 runs (11 atoms): from 6 s (81 k-points, light settings) to 32 s (96 k-points, spin-polarised, light settings) on 4 vCPUs (Intel Xeon), summing to 2.6 min.", "r²SCAN+rVV10 single point, 8 runs (22 atoms, spin-polarised, light settings): from 9 s (40 k-points) to 21 s (48 k-points) on 16 vCPUs (Intel Xeon), summing to 1.9 min.", "r²SCAN+rVV10 relaxation, 7 runs (spin-polarised): from 12 s (11 atoms, 160 k-points, 2 steps) to 53 s (11 atoms, 384 k-points, 4 steps) on 16 vCPUs, summing to 3.6 min.", "r²SCAN+rVV10 single point with band energies (11 atoms, 192 k-points, bands at 166 k-points): 15 s on 16 vCPUs (Intel Xeon).", "r²SCAN+rVV10 single point with density of states (11 atoms, 81 k-points, 648-point k-mesh for the density of states): 6 s on 16 vCPUs (Intel Xeon).", "r²SCAN+rVV10+SOC single point with density of states (11 atoms, 81 k-points, 648-point k-mesh for the density of states): 28 s on 16 vCPUs (Intel Xeon).", "Together these used 1.9 vCPU-hours."]}}